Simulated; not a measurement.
{"molecule": "Mo(CO)5(NMe3)", "what": "The cross section and rate for the ionisation of pentacarbonyl(trimethylamine)molybdenum by electrons, with its polarisability, in the gas", "formula": "C8H9MoNO5", "ligands": {"CO": "carbonyl", "NMe3": "trimethylamine"}, "about": "Each species is calculated as one molecule in vacuum, in its lowest form found. Molecules are chosen to fill series, and some have never been made.", "series": ["The ions of Mo(CO)5L (L neutral), in the gas"], "method": {"structure": "The lowest form found of the neutral, a singlet, from starts that the learned potential OrbMol-v2 proposed. It was relaxed in ωB97X-D3(BJ), in PySCF.", "cross_section": "The binary-encounter-Bethe (BEB) model of Kim and Rudd (Phys. Rev. A 50, 3954), a formula with no fitted constant, on the binding and kinetic energies of Hartree–Fock orbitals from PySCF 2.15.1. Those are in def2-TZVP. The level with the largest share (100%) of the orbital that ωB97X-D3(BJ)'s ion lacks is moved to ωB97M-V's vertical ionisation energy, as is any that lies above that, and the others keep Hartree–Fock's energies, which are often too deep. The rates depend strongly on those levels, so they're rougher than the peak. It's the total over all the ions that a collision gives, but leaves out excitation followed by autoionisation. Orbitals of like energies are listed together. Atoms beyond Ne have that basis uncontracted, and SBKJC core potentials, after Huo and Kim (Chem. Phys. Lett. 319, 576). Ionisation from those cores is left out.", "on_G₀W₀'s_levels": "The same sum, on ωB97X-D3(BJ)'s orbitals in that basis, with their binding energies from PySCF's G₀W₀ (density-fitted, by analytic continuation), and with no level moved. Each estimates a band of the photoelectron spectrum, without spin–orbit coupling, though beyond about 20 eV a real band often breaks up into satellites. Levels that DFT puts deeper than 40 eV only keep DFT's energies, and are marked so. A level's make-up is Löwdin's, in the free atoms' orbitals.", "dipole_and_polarisability": "ωB97M-V without its VV10 term, in PySCF, with all electrons in x2c-TZVPPall and diffuse functions. The polarisability is the electronic part alone, from the dipole in small static fields."}, "checks_against_measurements": ["On 1 measured peak cross section of a transition metal's compound, BEB on Hartree–Fock's levels is off by 0.30 Å² (2.0%), but that is too few to judge. BEB on G₀W₀'s levels is off by 9.7%.", "The rates, and the cross sections away from the peak, aren't checked.", "On 23 measured first photoelectron bands of transition metals' compounds (mostly closed shells), G₀W₀ is off by a mean of 0.25 eV (2.6%) and at most 0.7 eV, which passes the limit of 5% that was set beforehand. Their deeper levels aren't checked.", "On 16 measured polarisabilities (of hydrides, halides, three metallocenes and OsO4), ωB97M-V is off by a mean of 0.31 Å³ (3.6%), which passes the limit of 6% that was set beforehand, as do its trends. It had no case like this one, so this counts as unchecked."], "vertical_ionisation_energy_eV": {"ωB97M-V": 7.39, "PBE0-D3(BJ)": 7.67, "r²SCAN-D4": 7.79, "B2GP-PLYP-D3(BJ)": 7.79}, "Hartree–Fock_orbitals_[binding_eV,kinetic_eV,electrons]": [[8.1, 45.3, 4, "moved to the ionisation energy"], [8.4, 43.5, 2], [12.1, 42.6, 2], [14.7, 36.4, 4], [15.1, 31.0, 2], [15.5, 48.5, 4], [16.0, 35.0, 4], [16.0, 51.0, 2], [16.4, 50.7, 4], [17.1, 52.2, 10], [17.4, 49.0, 8], [18.2, 42.5, 2], [18.3, 31.7, 4], [19.2, 34.4, 2], [20.8, 68.0, 2], [21.6, 70.0, 6], [22.2, 60.0, 2], [23.3, 38.5, 2], [26.9, 36.7, 4], [34.8, 46.2, 2], [39.7, 76.8, 2], [40.8, 77.4, 8], [49.5, 49.0, 6], [80.5, 32.6, 2], [308.4, 436.1, 16], [425.1, 602.0, 2], [561.6, 794.4, 10]], "BEB_cross_section_Å²": {"8 eV": 0.257, "10 eV": 1.41, "12 eV": 2.52, "15 eV": 4.08, "20 eV": 8.46, "30 eV": 17.2, "50 eV": 25.4, "70 eV": 27.9, "100 eV": 28.1, "200 eV": 23.4, "500 eV": 14.3, "1000 eV": 8.8}, "its_peak": {"eV": 86, "Å²": 28.3}, "BEB_rate_coefficient_for_Maxwellian_electrons_m³_per_s": {"kT = 2 eV": {"value": 1.4e-15, "with_the_methods'_highest_and_lowest_ionisation_energies": [1.2e-15, 1.4e-15]}, "kT = 3 eV": {"value": 7.5e-15, "with_the_methods'_highest_and_lowest_ionisation_energies": [6.6e-15, 7.5e-15]}, "kT = 5 eV": {"value": 3.8e-14, "with_the_methods'_highest_and_lowest_ionisation_energies": [3.5e-14, 3.8e-14]}, "kT = 10 eV": {"value": 1.8e-13, "with_the_methods'_highest_and_lowest_ionisation_energies": [1.7e-13, 1.8e-13]}}, "on_G₀W₀'s_levels": {"G₀W₀_levels_[binding_eV,kinetic_eV,electrons,make-up]": [[7.4, 47.9, 4, "65% Mo 4d, 21% O 2p"], [7.8, 46.8, 2, "63% Mo 4d, 24% O 2p"], [10.8, 44.0, 2, "56% N 2p, 21% H 1s"], [13.4, 44.1, 6, "40% C 2p"], [13.7, 41.6, 2, "43% C 2p, 21% H 1s"], [13.8, 52.4, 2, "28% O 2p, 22% C 2p"], [14.1, 35.5, 2, "50% C 2p, 32% H 1s"], [14.6, 49.5, 4, "54% O 2p, 35% C 2p"], [14.8, 36.5, 4, "50% C 2p, 25% H 1s"], [15.1, 53.4, 6, "54% O 2p, 26% C 2p"], [15.4, 51.1, 10, "60% O 2p, 32% C 2p"], [15.6, 49.9, 4, "48% O 2p, 30% C 2p"], [16.9, 32.1, 4, "49% C 2p, 22% H 1s"], [17.3, 32.4, 2, "44% C 2p"], [17.7, 67.5, 2, "49% O 2p, 20% C 2s"], [18.4, 70.0, 6, "55% O 2p, 20% O 2s"], [18.8, 56.1, 2, "30% O 2p, 28% C 2s"], [20.8, 39.5, 2, "36% H 1s, 23% C 2s"], [23.8, 37.8, 4, "47% C 2s, 30% H 1s"], [29.6, 47.1, 2, "43% N 2s, 25% C 2s"], [33.3, 78.0, 2, "58% O 2s"], [34.2, 78.6, 8, "58% O 2s"], [44.1, 49.3, 6, "96% Mo 4p", "DFT's"], [71.1, 32.9, 2, "93% Mo 4s", "DFT's"], [282.0, 435.4, 16, "99% C 1s", "DFT's"], [394.0, 601.5, 2, "100% N 1s", "DFT's"], [524.9, 793.7, 10, "100% O 1s", "DFT's"]], "BEB_cross_section_Å²": {"8 eV": 0.261, "10 eV": 1.47, "12 eV": 2.67, "15 eV": 4.72, "20 eV": 11.1, "30 eV": 21.3, "50 eV": 30.2, "70 eV": 32.7, "100 eV": 32.6, "200 eV": 26.8, "500 eV": 16.2, "1000 eV": 9.95}, "its_peak": {"eV": 82, "Å²": 33.0}, "BEB_rate_coefficient_for_Maxwellian_electrons_m³_per_s": {"kT = 2 eV": 1.6e-15, "kT = 3 eV": 8.8e-15, "kT = 5 eV": 4.6e-14, "kT = 10 eV": 2.2e-13}, "agreement": "Its first level, at 7.42 eV, is within 1% of ωB97M-V's vertical ionisation energy without its spin–orbit shift. Its peak is 17% above that on Hartree–Fock's levels, and its rate at kT = 3 eV is 16% above theirs."}, "in_ωB97M-V": {"dipole_moment_D": 6.1, "mean_polarisability_Å³": 25.3}, "atoms_in_ωB97X-D3(BJ)_Å": "Mo 0.000 0.000 0.000; C -1.240 -1.008 -1.157; O -1.961 -1.601 -1.832; C -0.173 1.559 -1.318; O -0.318 2.388 -2.093; C -1.644 0.694 1.007; O -2.605 1.046 1.520; C 0.058 -1.634 1.233; O 0.043 -2.577 1.882; C 1.536 -0.759 -1.122; O 2.345 -1.212 -1.793; C 2.060 2.356 0.725; N 1.532 1.161 1.408; C 0.868 1.583 2.655; C 2.666 0.287 1.759; H 2.542 2.060 -0.215; H 2.799 2.880 1.361; H 1.237 3.045 0.497; H 0.449 0.706 3.165; H 0.052 2.279 2.423; H 1.585 2.086 3.332; H 2.302 -0.607 2.281; H 3.381 0.818 2.416; H 3.191 -0.028 0.848", "run_times": ["ωB97X-D3(BJ) relaxations of a neutral species, with its vibrations, and its single points in four functionals and with spin–orbit coupling, and its ions at that structure, its Hartree–Fock orbitals and its dipole in small fields, in PySCF (24 atoms): 3,573 s on 16 vCPUs (AMD EPYC).", "ωB97X-D3(BJ) single points of a neutral and its cation, with the neutral's Hartree–Fock orbitals and G0W0 levels, in PySCF (24 atoms): 393 s on 32 vCPUs (Intel Xeon)."]}